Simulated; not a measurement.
{"formula": "CaB2C2", "space_group": "I4/mcm", "property": "point defect", "of": {"defect": "Be on B's site"}, "method": {"name": "HSE06 supercell at one k-point, with the atoms held where r²SCAN left them after a search in PBEsol, and corrected for its size", "program": "VASP 6.6.1, with our DFT code for the band gap and the permittivities, our DFT code for the step to the valence-band top, and pydefect 0.10.1 for the correction", "known_error": "Only two deep acceptors' levels were checked, which were 0.06 and 0.13 eV deeper than measured. Any check of this hybrid's levels against measurement, here or in the notes, used r²SCAN's step from the supercell's highest filled level to the valence-band top. None was repeated with the hybrid's own step, which is used here. That step is calculated in our DFT code, and is taken to be the same in VASP."}, "notes": ["Charges from +1 to −1 were calculated, in a supercell of 80 atoms whose images lie 10.6 Å apart. There, at one mean-value k-point, away from Γ, VASP relaxed seven defect structures with PBEsol, and then, with r²SCAN, the best at each charge that the defect held. A relaxation stops, often at its first step in the second functional, once it is predicted to gain under 4 meV more in the first or 8 meV in the second, and that gain is counted. One that runs out of steps may have up to 50 meV left. The size correction (after Kumagai and Oba) uses a static permittivity of 16 to 20 by axis.", "Only the nearest neighbours are listed, so longer bonds may be left out."], "caution": "Some of these results are doubtful; see the notes after them.", "values": {"host_band_gap_eV": 1.0, "stable_charges": [0, -1], "transition_levels": [{"charges": "0/-1", "above_valence_band_eV": null, "below_conduction_band_eV": null}]}, "structure": {"cell": {"a": 5.346, "c": 7.391}, "sites": [["Ca", "4a", 0, 0, 0.25], ["B", "8h", 0.1385, 0.6385, 0], ["C", "8h", 0.3404, 0.8404, 0]], "relaxed_in": "r²SCAN", "starting_structure": "a calculated one from the Materials Project"}, "ground_state": {"method": "r²SCAN", "program": "our DFT code", "energy_above_hull_meV_per_atom": 0, "magnetic_order": "none"}, "notes_on_the_results": {"notes": ["VASP then ran HSE06 on three of the defect's structures and on the perfect cell, with the atoms held. Those are the states that were stable in r²SCAN or might become so, and the hybrid hasn't tested any other charge. The valence-band top is the perfect cell's highest level, moved by HSE06's own step from its k-point to the true top, and the gap of 1.0 eV is HSE06's by our DFT code. The step from the perfect cell's highest filled level to the valence-band top is 0.30 eV, by two HSE06 runs in our DFT code on r²SCAN's structures: the perfect supercell at its one k-point, and the crystal's own cell on a k-mesh. Having only one k-point shifts that level, usually downwards through the exact exchange, and counting the step from it cancels that error.", "A carrier that is widely spread in r²SCAN isn't shown to be localised in the hybrid. In so small a cell its exchange with itself and the size correction then make its level too deep, so that isn't settled. In our tests such acceptors came out 0.15 to 0.35 eV deeper than measured.", "As the Fermi level rises through the gap, the defect's charge goes from 0 to −1. (0/−1) isn't settled, and came out 0.19 eV above the valence-band top and 0.81 eV below the conduction-band bottom. No positive state was found to be stable in the gap (though the crossing (+1/0) lies only 0.21 eV inside the valence band).", "Counting from the valence-band top, the study from r²SCAN's energies, in the same gap, has (0/−1) not settled.", "At a charge of −1, it has 3 C at 1.67 to 1.70 Å and 1 B at 2.01 Å, where B had 3 C at 1.53 to 1.60 Å and 1 B at 2.09 Å. At a charge of 0, with one unpaired electron and 61% of the atoms' spin on four C, it has 3 C at 1.68 Å and 1 B at 1.91 Å, where B had 3 C at 1.53 to 1.60 Å and 1 B at 2.09 Å.", "At a charge of 0 the structure wasn't relaxed in the hybrid, and may spread the hole too far in so polar a crystal, so its level may be deeper.", "The remaining notes are on the crystal's structure and ground state.", "At its size, the gap in r²SCAN is typically 20 to 40% too narrow, by our tests, and can be under half the real one."]}, "run_times": {"this_property": ["Our DFT code, r²SCAN single point (10 atoms, 5×5×5 k-mesh): 6 s on 4 vCPUs (AMD EPYC).", "Our DFT code, HSE06 single point with band energies (10 atoms, 5×5×5 k-mesh, bands at 6 k-points): 40 s on 16 vCPUs (AMD EPYC).", "Our DFT code, r²SCAN single point with band energies (10 atoms, 6×6×6 k-mesh, bands at 4 k-points): 8 s on 4 vCPUs (AMD EPYC).", "Our DFT code, r²SCAN DFPT Γ-point phonons, permittivity and Born charges with their ground state (10 atoms, 192 k-points, 9×9×9 k-mesh for the density and further k-points of its own for the field's response): 22 s on 16 vCPUs (AMD EPYC).", "pydefect, finite-size charge corrections, 15 runs: 2 to 3 s each on 4 vCPUs (AMD EPYC), summing to 35 s.", "Our DFT code, HSE06 single point of the perfect supercell for the step to the valence-band top (80 atoms, 1 k-point): 7 s on 16 vCPUs (Intel Xeon).", "Our DFT code, HSE06 single point with band edges for the step to the valence-band top (10 atoms, 252 k-points): 11 s on 16 vCPUs (Intel Xeon).", "Its runs, timed or not, include those on the perfect crystal, and the semilocal search for the defect's structures."]}}